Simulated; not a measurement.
{"formula": "Mg3WO6", "space_group": "R-3", "property": "point defect", "of": {"defect": "Mn on Mg's site"}, "method": {"name": "HSE06 supercell at one k-point, with the atoms held where r²SCAN left them after a search in PBEsol, and corrected for its size", "program": "VASP 6.6.1, with our DFT code for the band gap and the permittivities, and pydefect 0.10.1 for the correction", "known_error": "Twelve levels of V to Ni in five semiconductors, none an oxide or halide, lay 0.2 eV too near the valence band on average and up to 0.75."}, "notes": ["Charges from +5 to −1 were calculated, in a supercell of 80 atoms whose images lie 10.2 Å apart. There, at one mean-value k-point, away from Γ, VASP relaxed 42 defect structures with PBEsol, and then, with r²SCAN, the best at each charge that the defect held. A relaxation stops, often at its first step in the second functional, once it is predicted to gain under 4 meV more in the first or 8 meV in the second, and that gain is counted. One that runs out of steps may have up to 50 meV left. The size correction (after Kumagai and Oba) uses a static permittivity of 15 to 22 by axis.", "Only the nearest neighbours are listed, so longer bonds may be left out.", "In such a compound of W, HSE06's gap may be too wide as well as too narrow, and the levels' depths err with it.", "The remaining notes are on the crystal's structure and ground state.", "In a wide-gap oxide of Ti, V, Nb, Ta, Mo or W, the gap in r²SCAN is typically 0 to 15% below the measured edge of absorption, by our tests.", "With spin–orbit coupling a gap in r²SCAN is usually too narrow, so it needn't be nearer the real one than the gap without."], "caution": "Some of these results are doubtful; see the notes after them.", "values": {"host_band_gap_eV": 4.81, "stable_charges": null, "transition_levels": [{"charges": "+5/+4", "above_valence_band_eV": null, "below_conduction_band_eV": null}, {"charges": "+4/+2", "above_valence_band_eV": null, "below_conduction_band_eV": null}, {"charges": "+2/+1", "above_valence_band_eV": 1.6, "below_conduction_band_eV": 3.21}, {"charges": "+1/0", "above_valence_band_eV": 2.36, "below_conduction_band_eV": 2.44}]}, "structure": {"cell": {"a": 8.619, "c": 10.155}, "sites": [["Mg", "18f", 0.0423, 0.2698, 0.2075], ["W", "3a", 0, 0, 0], ["W", "3b", 0, 0, 0.5], ["O", "18f", 0.0211, 0.1862, 0.8859], ["O", "18f", 0.0248, 0.1979, 0.3974]], "relaxed_in": "r²SCAN", "starting_structure": "a calculated one from the Alexandria database"}, "ground_state": {"method": "r²SCAN", "program": "our DFT code", "energy_above_hull_meV_per_atom": 33, "magnetic_order": "none"}, "notes_on_the_results": {"notes": ["VASP then ran HSE06 on seven of the defect's structures and on the perfect cell, with the atoms held. Those are the states that were stable in r²SCAN or might become so, with any other spin that lay lowest in PBEsol but that neither of the two could hold, and the hybrid hasn't tested any other charge. The valence-band top is the perfect cell's highest level, moved by r²SCAN's step from its k-point to the true top, and the gap of 4.8 eV is HSE06's by our DFT code. These values leave out spin–orbit coupling, which narrows the ground state's gap by 0.10 eV.", "The study in r²SCAN has these doubts. At a charge of +4, but for the move of the valence-band top to HSE06's, holes are bound hardly more deeply than in the perfect crystal, if at all, and may lie on the host. So that charge isn't counted. Whether a charge more positive than +2 is stable isn't known, since that turns on an energy that this method can't give. The hybrid ran only on its structures, so a level beside a charge of +4 isn't settled here either.", "As the Fermi level rises through the gap, the defect's charge seems to go from +5 to +4, then +2, then +1, then 0. (+5/+4) isn't settled, and came out 0.25 eV above the valence-band top and 4.55 eV below the conduction-band bottom. (+4/+2) isn't settled, and came out 0.27 eV above the valence-band top and 4.54 eV below the conduction-band bottom. It takes more than one electron at once (negative U), and there the charge +3 lies 0.29 eV higher. (+2/+1) lies 1.60 eV above the valence-band top and 3.21 eV below the conduction-band bottom. (+1/0) lies 2.36 eV above the valence-band top and 2.44 eV below the conduction-band bottom. No negative state was found to be stable in the gap.", "Counting from the valence-band top, the study from r²SCAN's energies, in the same gap, has (+5/+4) at 0.27 eV; (+4/+2) at 0.65 eV; (+2/+1) at 2.17 eV; (+1/0) at 2.70 eV. Not all of that study's levels are settled.", "At a charge of +2, with three unpaired electrons and 94% of the atoms' spin on one Mn, it has 6 O at 1.84 to 2.06 Å, where Mg had 6 O at 2.01 to 2.22 Å. At a charge of +4, with three unpaired electrons and 62% of the atoms' spin on one Mn, it has 6 O at 1.70 to 2.33 Å, where Mg had 6 O at 2.01 to 2.22 Å. At a charge of +1, with four unpaired electrons and 94% of the atoms' spin on one Mn, it has 6 O at 1.92 to 2.27 Å, where Mg had 6 O at 2.01 to 2.22 Å. At a charge of +5, with two unpaired electrons and 50% of the atoms' spin on one Mn, it has 5 O at 1.67 to 1.93 Å, where Mg had 6 O at 2.01 to 2.22 Å (of which 1 O is now 2.73 Å away). At a charge of 0, with five unpaired electrons and 95% of the atoms' spin on one Mn, it has 6 O at 2.02 to 2.30 Å, where Mg had 6 O at 2.01 to 2.22 Å.", "At a charge of −1 the run of a structure that isn't among the stable ones in r²SCAN didn't finish soundly, and is left out.", "At a charge of +4, HSE06 leaves a force of 1.0 eV/Å, net of any in the perfect cell, on an atom, so that state might gain up to some tenths of an eV by relaxing.", "Where Mn has a partly filled d or f shell, its levels are less sure, since its structures and spins come from semilocal functionals, and a hybrid too can misplace such a shell. At a charge of −1 a state with four unpaired electrons lay lowest in PBEsol, but had some of its charge in a band. So the one that was kept, with two unpaired electrons, may be an excited state, and that charge more stable than it seems. That near the valence-band top, and at so high a charge, (+5/+4) and (+4/+2) may not lie in the gap at all, given the error of the correction for the cell's size. At a charge of +5 the correction for the cell's size is 2.3 eV. It takes the charge as a point, and hasn't been tested here at so high a charge, so what rests on that state is less sure than usual."]}, "run_times": {"this_property": ["Our DFT code, r²SCAN single point (20 atoms, 54 k-points): 12 s on 4 vCPUs (AMD EPYC).", "Our DFT code, HSE06 single point with band energies (20 atoms, 3×3×3 k-mesh, bands at 5 k-points): 60 s on 16 vCPUs (AMD EPYC).", "Our DFT code, r²SCAN single point with band energies (20 atoms, 108 k-points, bands at 4 k-points): 12 s on 4 vCPUs (AMD EPYC).", "Our DFT code, r²SCAN DFPT Γ-point phonons, permittivity and Born charges with their ground state (20 atoms, 54 k-points, further k-points of its own for the field's response): 34 s on 16 vCPUs (AMD EPYC).", "pydefect, finite-size charge corrections, 51 runs: 2 to 4 s each on 4 vCPUs, summing to 1.9 min.", "Its runs, timed or not, include those on the perfect crystal, and the semilocal search for the defect's structures."]}}